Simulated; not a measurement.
{"property": "capture of carriers at a defect's level", "host": "SiGe, ordered as zinc blende (the real alloy is random)", "formula": "SiGe", "space_group": "F-43m", "defect": "a vacancy of Si next to an interstitial F", "symbol": "v_Si–F_i", "level": "(-1/-2)", "series": ["Capture at the levels of v_Si–F_i in SiGe, ordered as zinc blende (the real alloy is random)", "Capture at the (-1/-2) level of v_Si in SiGe, ordered as zinc blende (the real alloy is random), alone and with a neighbouring defect", "Capture at the (-1/-2) level of F_i in SiGe, ordered as zinc blende (the real alloy is random), alone and with a neighbouring defect"], "method": "Every value is calculated by DFT, and not measured, in our plane-wave PAW DFT code. Each is under its method's name: the screened hybrid HSE06; DD-r²SCAN, which is r²SCAN with a share of 1/ε∞ = 0.081 of unscreened exact exchange; the middle-range hybrid HISS; or plain r²SCAN, whose gap is too narrow. The cell has 216 sites, on r²SCAN's lattice, with a shifted 2×2×2 k-mesh and smooth cutoffs centred on 510 eV (HSE06 and HISS) and 570 eV (DD-r²SCAN and r²SCAN). The defect's runs and the band edges take large frozen cores for Ge. Each charge's start came from a search of many sites, shapes and spins in r²SCAN and HSE06, on an earlier build. HSE06 relaxed those starts. To find two states that a downhill path joins, one charge's structure is then given the other charge and relaxed. Each method relaxed both states at those spins, and followed each along the line through the minima, with closed shells kept unpolarised. Lower electronic states were searched for at both minima's structures, and not at the other points. The points take a looser SCF tolerance than the default, which moved a test's energy by under 0.2 meV. Where the carrier leaves its orbital on the defect, the difference of the two curves is extended as a straight line. Levels have Kumagai and Oba's correction (Phys. Rev. B 89, 195205), and count from that method's own band edges. Cross-sections follow Alkauskas, Yan and Van de Walle (Phys. Rev. B 90, 075202), on each method's anharmonic curves. All take HSE06's electron–phonon coupling with the bands within 26 meV of the edge, uncorrected for the cell's charge, and a point charge's Sommerfeld factor at HSE06's harmonic mean mass. That analysis is by our own code. There is no spin–orbit coupling, dispersion term, vibrational entropy or narrowing of the gap by vibrations.", "lab_check": {"result": "This kind missed most of the marks that were set before it was compared with measurements. Only its levels passed. The figures are HSE06's, mostly for Si, Ge and GaN, and no gate oxide or silicon nitride was checked.", "levels": "Passed in HSE06 and DD-r²SCAN, and missed in the other two. 55 of 57 were found, and missed by 0.13 eV on average (10% of the gap), and by up to 0.67. DD-r²SCAN's missed by 0.13, HISS's by 0.18 and r²SCAN's by 0.28. Differences within a host missed by 0.14 eV, which is 90% of their mean size, though those over 0.2 eV had the right sign in 93% of pairs. The only three in oxides (Ga₂O₃ and ZnO) were all about 0.4 eV too shallow (34 to 71% of their depth). HSE06's gaps of GaN and AlN are 8% too narrow, and the other hybrids' 5 to 16% too wide. Oxides' gaps may be further off.", "relaxation_energies": "Missed. 20 were too large by 0.17 eV on average (53% of the measured mean), as an offset and not a factor, and the other hybrids' were larger still. In GaN about 0.07 eV of that comes from how the measured ones are defined. Changes within a host were good to 28%, and those over 0.1 eV had the right sign in 96% of pairs. Ten phonon energies were 37% too low, largely as they leave out the ions beyond the cell.", "light": "Missed. All 16 energies were too low, by 0.45 eV on average (17%; DD-r²SCAN's missed by 12% and HISS's by 11%) and by up to 1.3 in ZnO, though changes over 0.2 eV within a host all had the right sign. Ten widths in GaN were within 11% on average, but their order was unreliable.", "cross_sections": "Missed badly. 30 of 44 got a value. The 16 that release under three times their relaxation energy were off by a median factor of 10, and by up to 10⁵. The other 14 were off by a median factor of about 6,000, and by up to 10¹⁰ or more, nearly all too low, as were all 7 at attractive centres.", "barriers": "Missed. The cross-sections' own had a value for only 11, which missed by 0.02 eV on average, or as much as their size. Of the 16 classical barriers on the curves, 8 were under 0.1 eV, and the rest were 0.12 to 2.3 eV. So a high barrier or a small cross-section here doesn't show that the real capture is slow."}, "known_error": "A random sample, of 69 levels of 25 defects, was repeated in HSE06 in a cell about twice as large, at one k-point. In gaps over 2 eV the levels moved by 0.3% of the gap on average, the relaxation energies by 1.5% of their mean and the barriers by 5% of theirs. In narrower gaps those were 1.3%, 7% and 27%, the last mostly in a few cases. Cross-sections typically moved under twofold, but at worst by over 10⁵ (in Ge). By the later, fuller set of those repeats, about one in nine distances between the minima, and one in seven Huang–Rhys factors, moved by 10% or more. Searching 26 crossings in all coordinates changed their barriers by about 20% of their mean, and lowered 5 by over 0.1 eV. In a small cell, VASP's HSE06 repeated 172 sums of the two relaxation energies to 0.3% of their mean in the wider gaps, and to 0.5% in the narrower. In one more it ended in another electronic state, and was 55% higher. A barrier that rests on an extended curve is rough. Searching 61 defects again, with three times the random moves, found a lower state at 7 of their 183 stable charges (4%).", "definitions": "Q is the mass-weighted distance along the straight line from the higher charge's minimum (x = 0) to the lower's (x = 1). A charge's relaxation energy is its energy at the other's structure above its own minimum. Its phonon energy is from the cell's curvature along Q about that minimum, and its Huang–Rhys factor counts the phonons in its relaxation. A barrier on the curves is the least classical energy at which the two states meet, with the carrier at its band's edge. Tunnelling or a crossing off the line can make a real activation energy far lower, and a repulsive centre's field adds to it. Marcus's is (released − λ)²/4λ, for the mean relaxation energy λ, where the two are within twofold. A capture is inverted if it releases more than the final charge's relaxation energy. Light's energies are vertical ones, between the level and that band's edge. They're given where they lie in the gap and both charges keep the carrier on the defect, and don't show that it glows. A width is at half height, for a Gaussian. It takes one vibration along the line for all those in the cell, and so is narrower than they would give wherever soft and stiff ones both take part. A cross-section is for direct capture by many phonons alone, into one final structure, and is the coefficient over √(3kT/m), with the density-of-states mass. It leaves out capture through excited or hydrogen-like states, other vibrations, Auger capture and light, so a real one can be far larger. The carrier is taken to be in its band, though many oxides trap holes by themselves. A host's atom between the sites, with an empty site beside it, has sometimes just swung aside by about 1 Å, with its bonds whole. A small v is a vacancy.", "notes_with_values_in_HSE06_unless_they_name_another_method": ["Some of these results are doubtful; see the notes after them."], "band_gap_eV": {"HSE06": 1.09, "DD-r²SCAN": 1.1, "HISS": 1.35, "r²SCAN": 0.77}, "level_above_valence_band_eV": {"HSE06": 1.02, "DD-r²SCAN": 1.01, "HISS": 1.3, "r²SCAN": 0.81}, "distance_between_the_minima_u½Å": {"HSE06": 2.72, "DD-r²SCAN": 2.55, "HISS": 3.94, "r²SCAN": 2.53}, "longest_move_of_an_atom_Å": {"HSE06": 0.3, "DD-r²SCAN": 0.26, "HISS": 0.52, "r²SCAN": 0.28}, "states": [{"charge": -1, "net_spin_μB": 2, "structure_in_HSE06": "One F lies between the sites, with 1 Ge at 1.79 Å. A 4-fold site of Si is empty, 1.06 Å from the F.", "relaxation_energy_eV": {"HSE06": 0.16, "DD-r²SCAN": 0.15, "HISS": 0.18, "r²SCAN": 0.14}, "phonon_energy_meV": {"HSE06": 14, "DD-r²SCAN": 14, "HISS": 12, "r²SCAN": 14}, "Huang_Rhys_factor": {"HSE06": 12.0, "DD-r²SCAN": 11.0, "HISS": 16.0, "r²SCAN": 10.0}}, {"charge": -2, "net_spin_μB": 1, "structure_in_HSE06": "One F lies between the sites, with 1 Ge at 1.79 Å. A 4-fold site of Si is empty, 1.23 Å from the F.", "relaxation_energy_eV": {"HSE06": 0.15, "DD-r²SCAN": 0.14, "HISS": 0.24, "r²SCAN": 0.13}, "phonon_energy_meV": {"HSE06": 13, "DD-r²SCAN": 14, "HISS": 13, "r²SCAN": 13}, "Huang_Rhys_factor": {"HSE06": 11.0, "DD-r²SCAN": 10.0, "HISS": 19.0, "r²SCAN": 9.6}}], "electron_capture": {"reaction": "v_Si–F_i(-1) + e⁻ → v_Si–F_i(-2)", "centre": "repulsive", "energy_released_eV": {"HSE06": 0.07, "DD-r²SCAN": 0.08, "HISS": 0.05, "r²SCAN": -0.04}, "barrier_on_the_curves_eV": {"HSE06": 0.01, "DD-r²SCAN": 0.01, "HISS": 0.04, "r²SCAN": 0.06}, "Marcus's_barrier_eV": {"HSE06": 0.01, "DD-r²SCAN": 0.01, "HISS": 0.03, "r²SCAN": 0.06}, "absorbed_light_that_frees_the_carrier_eV": {"HSE06": 0.23, "DD-r²SCAN": 0.24, "HISS": 0.23, "r²SCAN": 0.1}, "direct_multiphonon_cross_section_at_300_K_cm²": {"HSE06": 1.1e-16, "DD-r²SCAN": 1.5e-16, "r²SCAN": 4.6e-18}, "its_range_among_the_hybrids_in_decades": 0.1, "in_HSE06": {"coupling_eV_per_u½Å": 0.01, "coupling_taken_at": "v_Si–F_i(-2)", "Sommerfeld_factor_at_300_K": 0.045, "coefficient_at_300_K_cm³_per_s": 2.3e-09, "cross_section_cm²": {"150 K": 4.5e-17, "450 K": 1.5e-16}, "its_activation_energy_near_300_K_eV": 0.02}}, "hole_capture": {"reaction": "v_Si–F_i(-2) + h⁺ → v_Si–F_i(-1)", "centre": "attractive", "energy_released_eV": {"HSE06": 1.02, "DD-r²SCAN": 1.01, "HISS": 1.3, "r²SCAN": 0.81}, "barrier_rests_on_an_extended_curve_in": "HSE06, DD-r²SCAN and r²SCAN", "barrier_on_the_curves_eV": {"HSE06": 1.55, "DD-r²SCAN": 1.53, "HISS": "not found, as too few points count", "r²SCAN": 1.2}, "Marcus's_barrier_eV": {"HSE06": 1.2, "DD-r²SCAN": 1.26, "HISS": 1.4, "r²SCAN": 0.88}, "emitted_light_eV": {"HSE06": 0.86, "DD-r²SCAN": 0.86, "HISS": 1.12, "r²SCAN": 0.68}, "its_width_at_0_K_eV": {"HSE06": 0.11, "DD-r²SCAN": 0.11, "HISS": 0.08, "r²SCAN": 0.1}, "doubts_on_the_cross_section": "In HSE06 the capture releases over three times its relaxation energy, where one vibration gives far too little, and other routes usually take over. An attractive centre often captures much faster through its hydrogen-like states.", "direct_multiphonon_cross_section_at_300_K_cm²": {"HSE06": "under 1e-24", "DD-r²SCAN": "under 1e-24", "r²SCAN": "under 1e-24"}, "in_HSE06": {"coupling_eV_per_u½Å": 0.011, "coupling_taken_at": "v_Si–F_i(-1)", "Sommerfeld_factor_at_300_K": 11.0}}, "agreement_between_methods": {"the_level_lies": {"in the gap's upper half": "HSE06, DD-r²SCAN and HISS", "outside the gap": "r²SCAN"}, "the_lower_barrier_on_the_curves_is": {"the electron's": "HSE06, DD-r²SCAN and r²SCAN"}, "the_electron's_capture_is": {"not inverted": "HSE06, DD-r²SCAN, HISS and r²SCAN"}, "the_hole's_capture_is": {"inverted": "HSE06, DD-r²SCAN, HISS and r²SCAN"}, "range_of_λ_among_the_hybrids_as_percent_of_its_mean": 37}, "atoms_in_HSE06": {"orbital_that_takes_the_carrier": "By Löwdin's projections at x = 0.5 and one k-point, which can make like atoms differ, it has 24% on Ge3 (mostly p) and 24% on Ge2 (mostly p), and 9% on the half of the atoms that is furthest from the defect.", "bonds_and_near_distances_that_change_most_Å_from_-1_to_-2": ["Ge3–Ge4 3.674 → 3.553", "Ge2–Ge4 3.666 → 3.552", "Ge3–Ge1 4.137 → 4.038", "Si1–Ge5 2.423 → 2.399", "Ge6–Si2 2.423 → 2.399", "Ge3–Si4 2.417 → 2.437", "Ge3–Si6 2.394 → 2.412", "Ge2–Si3 2.419 → 2.437", "Ge2–Si5 2.394 → 2.413"], "shortest_distances_between_a_vacancy's_neighbours_Å": ["Ge–Ge 3.42 → 3.33 (3.92 in the perfect crystal)", "Ge–Ge 3.67 → 3.55 (3.92 in the perfect crystal)", "Ge–Ge 3.67 → 3.55 (3.92 in the perfect crystal)", "Ge–Ge 4.13 → 4.04 (3.92 in the perfect crystal)", "Ge–Ge 4.14 → 4.04 (3.92 in the perfect crystal)", "Ge–Ge 4.24 → 4.24 (3.92 in the perfect crystal)"], "columns": "atom | place at x = 0, in Å from the defect's middle | move to x = 1, in Å | moments at x = 0 and 1, in μB", "nearest_atoms": ["F1 | -0.41 0.24 0.23 | -0.27 -0.09 -0.08 | 0.05 0.03", "Ge1 | -1.23 1.36 1.36 | -0.03 -0.01 -0.01 | 0.00 0.01", "Ge2 | 1.74 -1.49 0.93 | -0.13 0.03 -0.03 | 0.26 0.03", "Ge3 | 1.74 0.93 -1.49 | -0.13 -0.04 0.03 | 0.27 0.03", "Ge4 | -0.89 -1.64 -1.63 | 0.01 -0.01 -0.01 | 0.40 0.39", "Si1 | 0.46 -2.92 2.44 | 0.04 -0.03 0.03 | 0.06 0.00", "Si2 | 0.46 2.44 -2.92 | 0.05 0.03 -0.03 | 0.06 0.00", "Si3 | 3.15 -0.28 2.47 | -0.03 -0.06 -0.03 | 0.05 0.02", "Si4 | 3.16 2.46 -0.27 | -0.03 -0.03 -0.06 | 0.05 0.02", "Si5 | 3.19 -3.00 -0.23 | -0.03 0.03 0.06 | 0.03 0.00", "Si6 | 3.19 -0.24 -2.99 | -0.03 0.06 0.03 | 0.04 0.00", "Ge5 | 1.78 -4.36 3.89 | 0.00 -0.03 0.03 | 0.03 0.00", "Ge6 | 1.78 3.88 -4.35 | 0.00 0.03 -0.03 | 0.03 0.00"]}, "curves_in_HSE06": {"columns": "x | Q in u½Å | the cell's energy in eV above its own minimum, of v_Si–F_i(-1) | of v_Si–F_i(-2). Brackets mark a point that the curve leaves out, as one charge's electrons are changing their state there or before it, and a dash one that wasn't obtained.", "points": ["-3.85 | -10.46 | 2.545 | –", "-2.84 | -7.70 | 1.392 | –", "-1.87 | -5.07 | 0.605 | –", "-0.92 | -2.51 | 0.146 | (0.412)", "0.00 | 0.00 | 0.000 | 0.152", "0.25 | 0.68 | 0.010 | 0.086", "0.50 | 1.36 | 0.041 | 0.039", "0.75 | 2.04 | 0.091 | 0.010", "1.00 | 2.72 | 0.162 | 0.000", "1.94 | 5.27 | 0.607 | 0.151", "2.86 | 7.77 | (1.313) | 0.622", "3.74 | 10.15 | (2.208) | 1.410", "4.66 | 12.66 | – | 2.591"]}, "host_crystal": {"primitive_cell_Å": ["2.7734 -2.7734 0.0000", "-2.7734 0.0000 -2.7734", "2.7734 2.7734 0.0000"], "supercell_matrix": [[3, 6, 3], [3, 0, 3], [3, 0, -3]], "nearest_image_Å": 16.6, "means_over_directions_in_HSE06": {"optical_permittivity": 12.37, "static_permittivity": 12.4}, "masses_of_one_band_and_valley_in_HSE06": {"electron": {"density_of_states": 0.33, "harmonic_mean": 0.26}, "hole": {"density_of_states": 0.46, "harmonic_mean": 0.16}}}, "notes_on_the_results": {"notes_with_values_in_HSE06_unless_they_name_another_method": ["The search for starts, in HSE06 or r²SCAN, met a state well under its own lowest v_Si–F_i(-1), at this charge or another, in which the host had rearranged further or another defect had formed. That state wasn't taken as a start.", "v_Si–F_i(-1) has parallel spins that are shared among several atoms, which a hybrid's single determinant may favour too much.", "In the search for starts v_Si–F_i(-1) had another spin within 0.1 eV, so its spin is undecided.", "The search for starts, in HSE06 or r²SCAN, met a state well under its own lowest v_Si–F_i(-2), at this charge or another, in which the host had rearranged further or another defect had formed. That state wasn't taken as a start.", "In HISS an atom ended over 0.25 Å from its start, so the values are for another structure than HSE06's.", "In r²SCAN the level lies outside the gap, so one of the two charges would give up its carrier to a band."]}, "run_times": ["HSE06 relaxation and search for lower electronic states in our DFT code, 3 runs (216 atoms): 62 to 63 s each on one H200.", "HSE06 in our DFT code: both charges' relaxations, the points of both curves, and the searches for lower electronic states (216 atoms): 637 s on one H200.", "HSE06 relaxation of the perfect supercell, and band edges in the primitive cell, in our DFT code (216 atoms): 23 s on one H200.", "HSE06 electron–phonon couplings with the band edges in our DFT code (216 atoms): 682 s on one H200.", "DD-r²SCAN in our DFT code: both charges' relaxations, the points of both curves, and the searches for lower electronic states (216 atoms): 1,020 s on one H200.", "DD-r²SCAN relaxation of the perfect supercell, and band edges in the primitive cell, in our DFT code (216 atoms): 24 s on one H200.", "HISS in our DFT code: both charges' relaxations, the points of both curves, and the searches for lower electronic states (216 atoms): 796 s on one H200.", "HISS relaxation of the perfect supercell, and band edges in the primitive cell, in our DFT code (216 atoms): 33 s on one H100.", "r²SCAN in our DFT code: both charges' relaxations, the points of both curves, and the searches for lower electronic states (216 atoms): 4,167 s on 32 vCPUs (AMD EPYC).", "r²SCAN relaxation of the perfect supercell, and band edges in the primitive cell, in our DFT code (216 atoms): 63 s on 32 vCPUs (AMD EPYC)."]}